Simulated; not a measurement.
{"formula": "Cu2NpSb2O4Se2", "space_group": "C2/m", "property": "refractive index and optical absorption", "method": {"name": "r²SCAN by independent particles, moved to HSE06's gap, without excitons, local fields, phonons or spin–orbit coupling", "program": "dft", "known_error": "We have no test on magnets, and in our tests on 54 other crystals with direct gaps over 1.2 eV, it missed the refractive index measured below the gap by 3% on average."}, "notes": ["Spin–orbit coupling, which is left out, splits a partly filled f shell, and may change the gap and this spectrum markedly.", "The onsets share the error of HSE06's gap. We have no test on such magnets, and in our tests on four magnetic dioxides of actinides HSE06 missed the measured gap by 0.3 eV on average.", "Coordinates of k are in the reciprocal axes of the conventional cell.", "The remaining notes are on the crystal's structure and ground state.", "A partly filled 5f shell has several states in r²SCAN, and a calculation can end in one that is up to 0.1 eV per atom above the lowest, with another gap and another ranking of the magnetic orders.", "The ground state's moments on neptunium are the spins alone, without the orbital moments that spin–orbit coupling brings. The real moments on neptunium, and their order, may be quite different, or they may vanish.", "r²SCAN puts the filled 5f levels of neptunium too high and the empty ones too low, so the real gap may be much wider than r²SCAN's.", "r²SCAN can choose the wrong magnetic order, or give one to a crystal that really has none."], "caution": "Some of these results are doubtful; see the notes after them.", "values": {"refractive_index_at_long_wavelengths": 2.92, "electronic_permittivity": 8.51, "refractive_index_at_589_nm": 3.3, "refractive_index_at_589_nm_by_polarisation": {"at 49° from c": 2.91, "along b": 3.31, "at 40° from a": 3.64}, "birefringence_at_long_wavelengths": 0.503, "birefringence_at_589_nm": 0.728, "abbe_number": null, "onset_of_direct_absorption_at_1_per_μm_eV": 1.57, "onset_above_band_gap_eV": 0.26, "onset_of_direct_absorption_at_10_per_μm_eV": 2.61, "direct_absorption_at_589_nm_per_μm": 5.5, "efficiency_of_an_ideal_solar_cell_0.5_μm_thick_by_direct_absorption_percent": 22.5}, "structure": {"cell": {"a": 5.546, "b": 5.582, "c": 11.812, "beta": 99.49}, "sites": [["Cu", "4g", 0, 0.2727, 0], ["Np", "2c", 0, 0, 0.5], ["Sb", "4i", 0.4733, 0, 0.2801], ["O", "8j", 0.176, 0.2653, 0.3876], ["Se", "4i", 0.1842, 0, 0.8688]], "relaxed_in": "r²SCAN", "starting_structure": "a calculated one from the Alexandria database"}, "ground_state": {"method": "r²SCAN", "program": "dft", "energy_above_hull_meV_per_atom": 54, "magnetic_order": "ferromagnetic", "kind_of_order_is_decided_in_this_method": false}, "notes_on_the_results": {"notes": ["Every transition is moved up by 1.19 eV, which makes the least direct gap 1.55 eV, as in HSE06. The band gap in HSE06 is 1.31 eV, and without phonons nothing is absorbed between the two.", "The transition across r²SCAN's least direct gap, at a point near k = (0.01, 0.37, −0.49), is forbidden or nearly so: its Kane energy 2|p|²/m is under 0.01 eV. The first transition at that point whose mean Kane energy is 1 eV or more lies 2.21 eV higher.", "Some polarisation reaches 1 per μm at 1.55 eV, and at 1.79 eV all of them do, a spread of 0.23 eV. The first polarisation lies nearly perpendicular to the ab plane and the last at 32° from a, 54° apart.", "Up to 9 eV, the mean ε₂, smoothed by 0.1 eV, has peaks of 5.7 at 2.9 eV, 9.4 at 3.8 eV and 9.6 at 6.8 eV.", "Light of 589 nm lies above the direct gap, so the index there is the real part of a complex one, which we haven't tested and which can change fast with the wavelength. The mean index rises by 0.3478 from 656 to 486 nm, for an Abbe number of 6.6, which doesn't count, since the crystal absorbs at or near those wavelengths.", "Sunlight (AM1.5G) offers 35.5 mA/cm² above the band gap of 1.31 eV, of which a film 500 nm thick on a mirror, with no reflection at its front, absorbs 24.2 by direct transitions. With only the radiative loss of a perfect absorber with that gap, a film's efficiency would be 22.5%. That is as uncertain as the absorption near the edge.", "The shift exceeds the gap that it corrects, so the strength of the absorption near the edge is uncertain. Where that absorption is strong, the index is uncertain too, even at long wavelengths. In a magnet one shift for all transitions is crude, and those within an ion's own shell, which colour many such crystals, are missing. Local fields, which are strong in a molecule or a molecular ion, would lower the index most along its bonds, and can halve the birefringence. With Np, spin–orbit coupling could lower the edge by anything from almost nothing to about 1.2 eV, and no value from this spectrum is corrected for that. If p, d or f levels of Np and Sb form a band edge, spin–orbit coupling mixes them, which can brighten a weak or forbidden transition, though not one that parity forbids, and can shrink the spread between polarisations. r²SCAN misplaces the f levels of Np, so the transitions from or to them are unreliable.", "The remaining notes are on the crystal's structure and ground state.", "The magnetic order is undecided, since the lowest states are too close to rank with confidence."]}, "run_times": {"this_property": ["HSE06 single point with band energies, 2 runs (11 atoms, 48 k-points, bands at 8 k-points, spin-polarised): 13 to 14 min each on 16 vCPUs (Intel Xeon).", "PBEsol+U single point, 2 runs (11 atoms, 16 k-points, spin-polarised): 10 to 81 s each on 4 vCPUs (Intel Xeon).", "PBEsol+U search for the lowest filling of the orbitals (11 atoms, 16 k-points, spin-polarised, light settings): 3.3 min on 4 vCPUs (Intel Xeon).", "r²SCAN single point with independent-particle optics, 2 runs (11 atoms, 256 k-points, spin-polarised): 54 s (1 k-point for the optics, 26 empty bands) and 16 min (50 empty bands, k·p interpolation between the k-points) on 16 vCPUs (Intel Xeon).", "Together these used 12 vCPU-hours."]}}